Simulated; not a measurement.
{"formula": "V4GaC3", "space_group": "P6_3/mmc", "property": "surface energy and work function", "of": {"face": "(1 0 -1 1)", "terminations": ["V, with C (out of VC) at 0.95 Å, Ga (out of VGa) at 1.44 Å, V (out of VGa) at 1.93 Å, V at 2.04 Å, V at 2.51 Å, C at 2.75 Å, C at 2.90 Å, VC at 3.46 Å, VGa at 3.91 Å, C at 4.16 Å, V (out of VGa) at 4.44 Å and V at 4.55 Å beneath it as cut", "Ga (out of VGa), with V at 0.60 Å, V at 1.07 Å, C at 1.32 Å, VC at 2.02 Å, Ga (out of VGa) at 2.51 Å, C at 2.72 Å, V (out of VGa) at 3.00 Å, V at 3.11 Å, V (out of VC) at 3.42 Å, V at 3.58 Å, C at 3.83 Å, C at 3.97 Å, C at 4.12 Å and VC at 4.53 Å beneath it as cut"]}, "method": {"name": "r²SCAN on a slab", "program": "dft", "known_error": "In our r²SCAN tests, work functions were 0.2 eV too low on average and up to 0.7 (37 faces of 16 crystals), and five elements' mean surface energies within 21% of measurement; compounds' are untested."}, "notes": ["The surface stress is rough: in our test on one face of a metal, it went from 0.8 to 1.9 N/m with the mesh and the thickness.", "The cut isn't flat, but goes round some atoms.", "The cut breaks 42.5 V–V (2.82 to 2.99 Å), 18.2 V–C (1.99 to 2.09 Å), 7.6 V–Ga (2.70 Å) and 6.1 Ga–Ga (2.92 Å) bonds per nm², for the two new faces together.", "The slab's two sides differ, so its energy and stress are their means, and any pair of numbers is in the order of the terminations.", "The slab is bare and stoichiometric. A learned potential (PET-OMat) chose its cut and starting positions, from which r²SCAN relaxed it, with its middle held. A reconstruction may have been missed, and no other thickness was tried."], "values": {"mean_surface_energy_J_per_m2": 2.29, "work_function_eV": [3.72, 4.24], "mean_tensile_surface_stress_averaged_over_directions_N_per_m": 3.6, "outer_atoms_move_out_from_slab_middle_A": [{"V": -0.29}, {"Ga": -0.13}]}, "structure": {"cell": {"a": 2.916, "c": 22.451}, "sites": [["V", "4e", 0, 0, 0.1557], ["V", "4f", "1/3", "2/3", 0.0549], ["Ga", "2c", "1/3", "2/3", 0.25], ["C", "2a", 0, 0, 0], ["C", "4f", "1/3", "2/3", 0.6088]], "relaxed_in": "r²SCAN", "starting_structure": "a calculated one, made by putting other elements into a structure from the Materials Project or the Crystallography Open Database and relaxing it with the learned potential PET-OMat", "slab": {"atoms": 80, "thickness_A": 12.5, "surface_cell": {"a": 2.92, "b": 22.64, "gamma": 86.3}}}, "ground_state": {"method": "r²SCAN", "program": "dft", "energy_above_hull_meV_per_atom": 0, "magnetic_order": "none"}, "run_times": {"this_property": ["The learned potential PET-OMat, first guess at the structure, which DFT may not use (16 atoms): 8 s on 4 vCPUs (Intel Xeon).", "The learned potential PET-OMat, screening and relaxations of candidate slabs, 4 runs: from 35 s (at most 112 atoms, 1 face) to 2.3 min (at most 200 atoms, 8 faces) on 16 vCPUs (AMD EPYC), summing to 5.4 min.", "r²SCAN relaxation in a fixed cell (80 atoms, 26 k-points, cell with vacuum, 5 steps): 6 s on one H100 GPU.", "r²SCAN relaxation in a fixed cell (16 atoms, 169 k-points, cell with vacuum, 4 steps): 21 s on 4 vCPUs (AMD EPYC 9R45).", "r²SCAN relaxation in a fixed cell (80 atoms, 26 k-points, cell with vacuum, 5 steps): 2.5 min on 16 vCPUs (AMD EPYC).", "r²SCAN single point (80 atoms, 57 k-points, cell with vacuum): 79 s on 16 vCPUs (AMD EPYC).", "r²SCAN single point, 4 runs (16 atoms): from 22 s (361 k-points, cell with vacuum) to 2.2 min (1,482 k-points) on 4 vCPUs, summing to 4.8 min.", "r²SCAN single point (80 atoms, 57 k-points, cell with vacuum): 10 s on one H100 GPU.", "Together these used 2.8 vCPU-hours and 16 s of an H100.", "These runs were for 3 cuts of its faces together."]}}